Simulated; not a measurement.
{"formula": "Co3NiAl4", "space_group": "P4/mmm", "property": "Bader charges", "method": {"name": "r²SCAN, with Bader's analysis of the density", "program": "our DFT code", "known_error": "In our tests on over 100 crystals, our DFT code's and VASP's mean charges of an element differed by 0.01 e in the median, and by about 0.3 e at most, in perchlorates, where our DFT code's match a calculation with all the electrons."}, "notes": ["A Bader charge is not an oxidation state: in a salt it's usually smaller, and in an alloy it also counts how the atoms share the space.", "Our own script averages the atoms' charges, and gives any maximum of the density on a bond between two like atoms of a non-metal or metalloid to those atoms.", "Electrons between the atoms, as in an electride, count as an atom's unless the density has a maximum there.", "The remaining notes are on the crystal's structure and ground state.", "r²SCAN puts the magnetic metals Cr, Fe and Co too low in energy beside many of their compounds, so one that has been made can seem unstable, most of all where that element is among its competing phases.", "r²SCAN can give a metal moments that are too large, or that the real one lacks, and can choose the wrong order."], "caution": "The crystal's structure or ground state is in some doubt; see the notes after the results.", "structure": {"cell": {"a": 2.846, "c": 11.359}, "sites": [["Co", "1a", 0, 0, 0], ["Co", "2g", 0, 0, 0.2507], ["Ni", "1b", 0, 0, 0.5], ["Al", "2h", 0.5, 0.5, 0.1243], ["Al", "2h", 0.5, 0.5, 0.3725]], "relaxed_in": "r²SCAN", "starting_structure": "a calculated one from the Alexandria database"}, "values": {"mean_charges_e": {"Co": -2.05, "Ni": -1.8, "Al": 1.99}, "mean_basin_volumes_Å3": {"Co": 18.0, "Ni": 17.3, "Al": 5.2}}, "ground_state": {"method": "r²SCAN", "program": "our DFT code", "energy_above_hull_meV_per_atom": 5, "magnetic_order": "antiferromagnetic"}, "notes_on_the_results": {"notes": ["The remaining notes are on the crystal's structure and ground state.", "In its magnetic order, a distortion strains the crystal by up to 1.2%, which is averaged out in the structure that is given."]}, "run_times": {"this_property": ["Our DFT code, r²SCAN single point with Bader charges (16 atoms, 504 k-points, spin-polarised): 64 s on 16 vCPUs (AMD EPYC)."]}}